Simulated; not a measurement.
{"formula": "C6H6BrFeNO3S2", "space_group": "P2_1/c", "property": "relaxed structure and formation energy", "method": {"name": "r²SCAN+rVV10", "program": "dft", "known_error": "On molecular and organic crystals with hydrogen in our tests, none with a Hubbard U, it put 14 formation energies 0.1 eV per atom below their measured enthalpies, and made volumes 5% too small, on average. Its competing phases and elements may have used any of our builds. Put on one zero, their energies agreed within 0.13 meV per atom in nine of ten, but about one magnetic run in fifty ended in another state."}, "notes": ["The hull is built from a list of measured and predicted phases of these elements, in the same method. Most of those were relaxed by a learned potential and then loosely by DFT, which in a few left the potential's cell as it was.", "In our tests the cohesive energies of 22 transition metals missed by 0.4 eV per atom on average, and a compound carries its elements' errors in proportion.", "The formation energy leaves out zero-point energy, which matters with so much hydrogen.", "The cohesive energy is relative to free atoms, and not to free molecules.", "An organic compound can lie far above the hull and still keep, since its bonds change only over high barriers.", "The groups are judged by their atoms' distances, and leave out bonds to metals.", "A label such as H1 counts that element's sites, in the structure's order.", "Our list of phases has no other structure of this formula, so none was compared.", "In a crystal of molecules, the gap in r²SCAN+rVV10 was typically 35 to 45% narrower than by G₀W₀ in our tests."], "values": {"formation_energy_eV_per_atom": -0.37, "energy_above_hull_meV_per_atom": 263, "cohesive_energy_eV_per_atom": 4.68, "band_gap_eV": 2.61, "gap_is_direct": false, "least_direct_gap_eV": 2.68, "density_g_per_cm3": 2.13, "volume_Å3_per_atom": 13.27, "magnetic_order": "none", "covalent_groups_of_non_metals_per_formula_unit": {"C3H6NS2": 1, "CO": 3}, "dimensions_of_bonding": 0, "is_polar": false, "nearest_neighbours_Å": {"H–C": 1.09, "C–O": 1.14, "N–C": 1.32, "C–S": 1.71, "Fe–C": 1.76, "Fe–Br": 2.49}, "neighbours": {"N": "3 C (1 at 1.32 and 2 at 1.45 Å)", "H1, H2, H3, H4, H5 and H6": "1 C at 1.09 to 1.10 Å", "Fe": "3 C (1 at 1.76, 1 at 1.78 and 1 at 1.79 Å), 2 S at 2.32 Å and 1 Br at 2.49 Å [FeC₃S₂Br octahedron, angles 76 to 97°]", "C1 and C4": "3 H at 1.09 to 1.10 Å and 1 N at 1.45 Å", "C2, C5 and C6": "1 O at 1.14 Å and 1 Fe at 1.76 to 1.79 Å (O–C–Fe 177 to 178°)", "C3": "1 N at 1.32 Å and 2 S at 1.71 Å", "O1, O2 and O3": "1 C at 1.14 Å", "S1 and S2": "1 C at 1.71 Å and 1 Fe at 2.32 Å (C–S–Fe 86°)", "Br": "1 Fe at 2.49 Å"}, "lowest_mixture_of_other_formulas": [{"formula": "NH4Br", "space_group": "P-43m", "share_of_atoms": 0.3, "formation_energy_eV_per_atom": -0.6, "structure_is_from": "the Materials Project"}, {"formula": "C", "share_of_atoms": 0.25}, {"formula": "CO2", "space_group": "Pa-3", "share_of_atoms": 0.15, "formation_energy_eV_per_atom": -1.384, "structure_is_from": "the Materials Project"}, {"formula": "FeS2", "space_group": "Pnnm", "share_of_atoms": 0.15, "formation_energy_eV_per_atom": -0.57, "structure_is_from": "the Materials Project"}, {"formula": "H2O", "space_group": "R-3", "share_of_atoms": 0.15, "formation_energy_eV_per_atom": -1.067, "structure_is_from": "the Materials Project"}], "energy_above_that_mixture_meV_per_atom": 263}, "measured": ["Measured at 150 K: a = 6.339 Å, b = 11.988 Å, c = 15.520 Å and β = 104.78° (Hewison et al., Organometallics, 2012; COD 4078718). The relaxed volume is 6.9% smaller. In the measured cell, the relaxed fractional coordinates put every atom but H within 0.13 Å of its measured place, and every H within 0.31 Å. A measured place of H is often rough, above all where it was found with X-rays, which hardly see H and put it too near the atom that it is bonded to.", "Measured: volume 14.25 Å³/atom (150 K, diffraction)."], "structure": {"cell": {"a": 6.194, "b": 11.575, "c": 15.299, "beta": 104.57}, "sites": [["N", "4e", 0.196, 0.2012, 0.0388], ["H", "4e", 0.055, 0.0654, 0.097], ["H", "4e", 0.0893, 0.6999, 0.4118], ["H", "4e", 0.1047, 0.6161, 0.5103], ["H", "4e", 0.174, 0.1616, 0.9033], ["H", "4e", 0.3258, 0.0611, 0.9835], ["H", "4e", 0.4473, 0.1962, 0.9689], ["Fe", "4e", 0.4554, 0.0125, 0.6875], ["C", "4e", 0.0028, 0.1419, 0.0548], ["C", "4e", 0.267, 0.5727, 0.1085], ["C", "4e", 0.2764, 0.2051, 0.5849], ["C", "4e", 0.2919, 0.3473, 0.4694], ["C", "4e", 0.3002, 0.0702, 0.3108], ["C", "4e", 0.3963, 0.5515, 0.2844], ["O", "4e", 0.1394, 0.6248, 0.0568], ["O", "4e", 0.1405, 0.1199, 0.3094], ["O", "4e", 0.3601, 0.5887, 0.3483], ["S", "4e", 0.1715, 0.1479, 0.6691], ["S", "4e", 0.4979, 0.1271, 0.5689], ["Br", "4e", 0.294, 0.6395, 0.6992]], "relaxed_in": "r²SCAN+rVV10", "before_relaxation": {"source": "a measured one from the Crystallography Open Database", "space_group": "P2_1/c", "cell": {"a": 6.339, "b": 11.988, "c": 15.52, "beta": 104.78}, "sites": [["N", "4e", 0.1935, 0.2061, 0.0391], ["H", "4e", 0.0535, 0.0816, 0.0895], ["H", "4e", 0.0667, 0.696, 0.4111], ["H", "4e", 0.094, 0.6288, 0.4999], ["H", "4e", 0.1766, 0.1671, 0.9124], ["H", "4e", 0.327, 0.0863, 0.9808], ["H", "4e", 0.4098, 0.206, 0.9654], ["Fe", "4e", 0.4542, 0.0207, 0.6883], ["C", "4e", 0.0056, 0.1482, 0.0558], ["C", "4e", 0.2688, 0.5645, 0.1093], ["C", "4e", 0.2757, 0.2053, 0.586], ["C", "4e", 0.2845, 0.3373, 0.4684], ["C", "4e", 0.3045, 0.0623, 0.3104], ["C", "4e", 0.3925, 0.5445, 0.2843], ["O", "4e", 0.1474, 0.6158, 0.0591], ["O", "4e", 0.1521, 0.1113, 0.3095], ["O", "4e", 0.3548, 0.5819, 0.3453], ["S", "4e", 0.1767, 0.1507, 0.6699], ["S", "4e", 0.4941, 0.1308, 0.5712], ["Br", "4e", 0.2997, 0.6407, 0.7002]]}}, "notes_on_the_results": {"notes": ["DFT reaches this structure both by itself and after a learned potential has taken the relaxation's first steps. No distortion of lower symmetry was looked for, except any that an order of spins or orbitals brings, so the crystal may be unstable against one.", "Its volume ends 7% smaller than in the measured structure from which it began. The calculation leaves out thermal and zero-point expansion.", "The strongest bonds, judged by their lengths, form separate FeC₆O₃NH₆S₂Br groups, and the shortest contact between those is H–O at 2.50 Å. Between atoms other than H it is N–O at 3.00 Å.", "The formation energy is relative to N₂ molecules, H₂ molecules, ferromagnetic bcc Fe, graphite, O₂ molecules, orthorhombic S₈ and solid Br₂.", "The FeS₂ in the mixture lies 7 meV per atom below its usual form, which is in space group Pa-3 (COD 7700358).", "The relaxed crystal is itself among the listed phases, and the Materials Project or the COD lists a sample in its space group.", "No moments survive from a start with parallel spins.", "The band gap is indirect, from Γ to the zone-boundary point k = (0.5, 0, 0). The least direct gap lies at Γ. Here k is in the reciprocal axes of the conventional cell."]}, "run_times": {"relaxation_and_ground_state": ["The learned potential PET-OMat, first guess at the structure, which DFT may not use (80 atoms): 48 s on 4 vCPUs (AMD EPYC).", "r²SCAN+rVV10 single point, 2 runs (80 atoms, spin-polarised): 27 s (8 k-points) and 27 s (12 k-points) on 16 vCPUs (Intel Xeon).", "r²SCAN+rVV10 relaxation, 4 runs (80 atoms): from 19 s (12 k-points, 2 steps) to 68 s (8 k-points, 13 steps) on 16 vCPUs (Intel Xeon), summing to 2.5 min.", "r²SCAN+rVV10 single point with band energies, 2 runs (80 atoms, 12 k-points): 25 s (bands at 22 k-points) and 37 s (bands at 35 k-points) on 16 vCPUs (Intel Xeon).", "Together these used 74 vCPU-minutes."]}}